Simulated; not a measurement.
{"material": "MoTeSe on GaS", "family": "stacked monolayers of unlike semiconductors", "design": {"first": "GaS", "second": "MoTeSe"}, "what": "The band offsets of one monolayer on another. The barrier for an electron is the second sheet's conduction edge less the first's, and for a hole the first's valence edge less the second's. Where a sheet's two faces are of different elements, the one named last faces the other sheet. A polar sheet's free structure may be given either way up. No sheet's stability was tested. Structures are Cartesian, in Å.", "method": "Each free sheet is relaxed in r²SCAN+rVV10 within its structure type, after a rough relaxation in PBEsol. Its band edges against the vacuum are HSE06's, with r²SCAN's shift by spin–orbit coupling. A slightly strained common cell, relaxed in r²SCAN+rVV10, adds the dipole that joining makes. It stands for a twisted or incommensurate stack, on which the spacing and binding depend. The sheets' mixing of states and screening of each other are left out, as are excitons, and an alloy is one ordered cell. All is in VASP, without spin polarisation.", "check_against_measurements": {"summary": "No barrier for electrons was scored against a measurement in this family. Five between dichalcogenides of Mo, W or Pt were missed by 0.07 eV on average (Baranowski 2017, Li 2021, Catanzaro 2023, Zhao 2024, Zhang 2025). The one that was found for another sheet, from MoS₂ into BN, is converted from two measurements for holes that disagree (Xing 2020, Huberich 2026), and the calculation is 1.3 eV under their mean. The barrier for holes failed its check, mostly through doubtful measurements that it missed by up to 2.8 eV, as from WSe₂ into SnS₂ (Zribi 2019). It was 0.4 to 0.5 eV too small into BN from three dichalcogenides (Ulstrup 2019, Sushko 2020, Magorrian 2022), and 0.4 too large from MoSe₂ into PbI₂ (Xiao 2020). From WS₂ into GaS it is 0.97 eV, against 0.58 for stoichiometric GaS and 0.92 for a sulphur-poor film (Lu 2021). The least change below is a guess from those misses. No binding energy was checked.", "properties": {"barrier for electrons": {"bar": "unchecked", "least_change_taken_as_resolved": "0.6 eV"}}, "failed": {"barrier for holes": "an error in a change of 1.12 eV, against a bar of 0.35 and 1.07 for predicting no change, mostly through three doubtful measurements among nine"}}, "first": {"name": "GaS", "formula": "GaS", "structure_type": "like GaSe, with pairs of bonded cations", "edges_against_the_facing_vacuum_eV": {"r2SCAN": {"valence": -6.477, "conduction": -3.628}, "HSE06": {"valence": -6.811, "conduction": -3.51}, "HSE06_with_spin_orbit_shift": {"valence": -6.807, "conduction": -3.509}}, "edges_in_this_cell's_zone": ["0.34 Å⁻¹ from Γ", "M"], "gap_eV": 3.297, "least_direct_gap_eV": 3.82, "vacuum_rise_from_far_to_facing_side_eV": 0.0, "before_relaxing": {"symbols": ["S", "Ga", "Ga", "S"], "cell": [[3.4958, 0.0, 0.0], [-1.7479, 3.027452, 0.0], [0.0, 0.0, 18.517846]], "positions": [[0.0, 2.018301, 7.0], [0.0, 0.0, 8.038923], [0.0, 0.0, 10.478923], [0.0, 2.018301, 11.517846]]}, "relaxed": {"symbols": ["S", "Ga", "Ga", "S"], "cell": [[3.574396, 0.0, 0.0], [-1.787198, 3.095518, 0.0], [0.0, 0.0, 18.595889]], "positions": [[-0.0, 2.063679, 7.0], [-0.0, 0.0, 8.078039], [-0.0, 0.0, 10.51785], [-0.0, 2.063679, 11.595889]]}}, "second": {"name": "MoTeSe", "formula": "MoTeSe", "structure_type": "trigonal prisms, like MoS₂", "edges_against_the_facing_vacuum_eV": {"r2SCAN": {"valence": -5.721, "conduction": -4.343}, "HSE06": {"valence": -5.924, "conduction": -4.208}, "HSE06_with_spin_orbit_shift": {"valence": -5.808, "conduction": -4.215}}, "edges_in_this_cell's_zone": ["K", "K"], "gap_eV": 1.592, "least_direct_gap_eV": 1.592, "vacuum_rise_from_far_to_facing_side_eV": 0.82, "before_relaxing": {"symbols": ["Se", "Mo", "Te"], "cell": [[3.3536, 0.0, 0.0], [-1.6768, 2.904303, 0.0], [0.0, 0.0, 17.613473]], "positions": [[-0.0, 1.936202, 7.0], [0.0, 0.0, 8.674731], [-0.0, 1.936202, 10.613473]]}, "relaxed": {"symbols": ["Se", "Mo", "Te"], "cell": [[3.423682, 0.0, 0.0], [-1.711841, 2.964995, 0.0], [0.0, 0.0, 17.458476]], "positions": [[-0.0, 1.976664, 7.0], [-0.0, 0.0, 8.606471], [-0.0, 1.976664, 10.458476]]}}, "alignment": "type I, with both carriers lowest in MoTeSe", "barriers_from_first_into_second_eV": {"electron": -0.643, "hole": -1.062}, "stack": {"principal_strains": [[-0.0015, -0.0015], [0.0015, 0.0015]], "spacing_A": 3.518, "rigid_binding_meV_per_A2": 14.74, "rise_of_second_sheet_by_the_dipole_eV": 0.064, "before_relaxing": {"symbols": ["S", "Ga", "Ga", "S", "S", "Ga", "Ga", "S", "S", "Ga", "Ga", "S", "S", "Ga", "Ga", "S", "S", "Ga", "Ga", "S", "S", "Ga", "Ga", "S", "S", "Ga", "Ga", "S", "S", "Ga", "Ga", "S", "S", "Ga", "Ga", "S", "S", "Ga", "Ga", "S", "S", "Ga", "Ga", "S", "S", "Ga", "Ga", "S", "Se", "Mo", "Te", "Se", "Mo", "Te", "Se", "Mo", "Te", "Se", "Mo", "Te", "Se", "Mo", "Te", "Se", "Mo", "Te", "Se", "Mo", "Te", "Se", "Mo", "Te", "Se", "Mo", "Te", "Se", "Mo", "Te", "Se", "Mo", "Te", "Se", "Mo", "Te", "Se", "Mo", "Te"], "cell": [[12.363181, 0.0, 0.0], [-6.181591, 10.706827, 0.0], [0.0, 0.0, 25.393365]], "positions": [[-1.030265, 8.922356, 7.0], [-3.090796, 8.922356, 8.078039], [-3.090796, 8.922356, 10.51785], [-1.030265, 8.922356, 11.595889], [-1.030265, 5.353414, 7.0], [-3.090795, 5.353414, 8.078039], [-3.090795, 5.353414, 10.51785], [-1.030265, 5.353414, 11.595889], [2.06053, 7.137885, 7.0], [-0.0, 7.137885, 8.078039], [-0.0, 7.137885, 10.51785], [2.06053, 7.137885, 11.595889], [5.151325, 8.922356, 7.0], [3.090795, 8.922356, 8.078039], [3.090795, 8.922356, 10.51785], [5.151325, 8.922356, 11.595889], [2.06053, 3.568942, 7.0], [-0.0, 3.568942, 8.078039], [-0.0, 3.568942, 10.51785], [2.06053, 3.568942, 11.595889], [5.151325, 5.353414, 7.0], [3.090795, 5.353414, 8.078039], [3.090795, 5.353414, 10.51785], [5.151325, 5.353414, 11.595889], [-4.12106, 7.137885, 7.0], [6.18159, 7.137885, 8.078039], [6.18159, 7.137885, 10.51785], [-4.12106, 7.137885, 11.595889], [2.06053, 0.0, 7.0], [0.0, 0.0, 8.078039], [0.0, 0.0, 10.51785], [2.06053, 0.0, 11.595889], [5.151326, 1.784471, 7.0], [3.090795, 1.784471, 8.078039], [3.090795, 1.784471, 10.51785], [5.151326, 1.784471, 11.595889], [8.242121, 3.568942, 7.0], [6.18159, 3.568942, 8.078039], [6.18159, 3.568942, 10.51785], [8.242121, 3.568942, 11.595889], [8.242121, 0.0, 7.0], [6.18159, 0.0, 8.078039], [6.18159, 0.0, 10.51785], [8.242121, 0.0, 11.595889], [-1.030265, 1.784471, 7.0], [9.272386, 1.784471, 8.078039], [9.272386, 1.784471, 10.51785], [-1.030265, 1.784471, 11.595889], [6.967097, 5.66068, 14.934889], [7.442604, 7.582419, 16.54136], [6.967097, 5.66068, 18.393365], [7.918111, 2.366272, 14.934889], [8.393618, 4.288011, 16.54136], [7.918111, 2.366272, 18.393365], [2.687534, 9.778691, 14.934889], [9.344632, 0.993602, 16.54136], [2.687534, 9.778691, 18.393365], [3.638548, 6.484282, 14.934889], [4.114055, 8.406021, 16.54136], [3.638548, 6.484282, 18.393365], [4.589562, 3.189874, 14.934889], [5.065069, 5.111613, 16.54136], [4.589562, 3.189874, 18.393365], [-0.641015, 10.602293, 14.934889], [6.016083, 1.817204, 16.54136], [-0.641015, 10.602293, 18.393365], [0.31, 7.307884, 14.934889], [0.785507, 9.229623, 16.54136], [0.31, 7.307884, 18.393365], [1.261014, 4.013476, 14.934889], [1.736521, 5.935215, 16.54136], [1.261014, 4.013476, 18.393365], [2.212028, 0.719067, 14.934889], [2.687535, 2.640806, 16.54136], [2.212028, 0.719067, 18.393365], [-3.018549, 8.131486, 14.934889], [-2.543042, 10.053225, 16.54136], [-3.018549, 8.131486, 18.393365], [-2.067535, 4.837078, 14.934889], [-1.592028, 6.758817, 16.54136], [-2.067535, 4.837078, 18.393365], [11.24666, 1.54267, 14.934889], [-0.641014, 3.464408, 16.54136], [11.24666, 1.54267, 18.393365], [6.016083, 8.955088, 14.934889], [0.31, 0.17, 16.54136], [6.016083, 8.955088, 18.393365]]}, "relaxed": {"symbols": ["S", "Ga", "Ga", "S", "S", "Ga", "Ga", "S", "S", "Ga", "Ga", "S", "S", "Ga", "Ga", "S", "S", "Ga", "Ga", "S", "S", "Ga", "Ga", "S", "S", "Ga", "Ga", "S", "S", "Ga", "Ga", "S", "S", "Ga", "Ga", "S", "S", "Ga", "Ga", "S", "S", "Ga", "Ga", "S", "S", "Ga", "Ga", "S", "Se", "Mo", "Te", "Se", "Mo", "Te", "Se", "Mo", "Te", "Se", "Mo", "Te", "Se", "Mo", "Te", "Se", "Mo", "Te", "Se", "Mo", "Te", "Se", "Mo", "Te", "Se", "Mo", "Te", "Se", "Mo", "Te", "Se", "Mo", "Te", "Se", "Mo", "Te", "Se", "Mo", "Te"], "cell": [[12.363181, 0.0, 0.0], [-6.181591, 10.706827, 0.0], [0.0, 0.0, 25.571909]], "positions": [[-1.030027, 8.923201, 7.0], [-3.090442, 8.921898, 8.080357], [-3.090249, 8.920359, 10.517191], [-1.030466, 8.92126, 11.601918], [-1.031155, 5.353586, 7.000357], [-3.090385, 5.35388, 8.083369], [-3.090908, 5.35389, 10.518773], [-1.025816, 5.355114, 11.597593], [2.060984, 7.13694, 7.000283], [-3.5e-05, 7.138167, 8.080541], [0.000472, 7.138486, 10.5176], [2.059997, 7.138277, 11.601315], [5.151479, 8.92293, 7.000744], [3.089937, 8.922354, 8.080268], [3.089398, 8.922057, 10.517076], [5.146045, 8.922511, 11.59401], [2.06147, 3.569417, 7.000641], [0.000256, 3.569327, 8.07996], [0.001013, 3.570451, 10.515724], [2.063962, 3.565574, 11.594571], [5.150452, 5.353298, 7.000854], [3.090581, 5.353601, 8.083366], [3.091883, 5.354147, 10.519081], [5.15068, 5.352643, 11.603165], [-4.121129, 7.137078, 7.000463], [6.181394, 7.137864, 8.080284], [6.181448, 7.136202, 10.518384], [-4.122739, 7.137563, 11.600863], [2.059688, -0.000175, 7.0006], [-0.0001, -0.000171, 8.08289], [-0.000141, -0.001078, 10.516076], [2.059535, -0.004365, 11.592301], [5.152153, 1.783982, 7.000488], [3.091055, 1.783817, 8.080127], [3.092359, 1.784206, 10.516883], [5.152491, 1.782479, 11.601241], [8.242514, 3.570112, 7.000812], [6.181591, 3.568684, 8.08036], [6.181089, 3.569318, 10.519178], [8.243855, 3.57284, 11.599378], [8.241261, 0.000375, 7.000298], [6.181474, -0.000394, 8.083502], [6.180742, 1.3e-05, 10.518591], [8.24036, 0.00351, 11.597385], [-1.02984, 1.783875, 7.000789], [9.272116, 1.784516, 8.080055], [9.27027, 1.785416, 10.516381], [-1.029474, 1.787025, 11.587614], [6.967725, 5.659249, 15.110355], [7.444736, 7.581448, 16.720362], [6.967093, 5.660771, 18.570127], [7.916202, 2.36315, 15.114482], [8.392444, 4.286926, 16.72028], [7.917753, 2.366098, 18.570609], [2.69058, 9.774189, 15.116204], [9.343211, 0.991863, 16.722243], [2.687432, 9.778358, 18.570439], [3.640315, 6.483844, 15.112237], [4.115401, 8.405141, 16.720903], [3.638484, 6.48441, 18.570107], [4.588258, 3.193114, 15.111945], [5.065457, 5.112196, 16.719664], [4.589715, 3.190159, 18.57044], [-0.640093, 10.603608, 15.111616], [6.014975, 1.81714, 16.719638], [-0.640962, 10.602021, 18.569851], [0.30836, 7.307211, 15.110928], [0.785158, 9.229057, 16.71877], [0.30983, 7.307994, 18.569537], [1.256584, 4.016058, 15.119322], [1.736233, 5.936861, 16.719808], [1.260983, 4.013947, 18.57092], [2.213181, 0.724635, 15.120813], [2.687368, 2.643148, 16.72189], [2.21223, 0.719136, 18.571353], [-3.01713, 8.133892, 15.112894], [-2.542016, 10.054027, 16.720151], [-3.018035, 8.131652, 18.570077], [-2.071983, 4.834613, 15.115263], [-1.592222, 6.758723, 16.718975], [-2.067818, 4.837277, 18.570607], [11.246156, 1.540021, 15.125977], [-0.64259, 3.465065, 16.722942], [11.246559, 1.542685, 18.571909], [6.021798, 8.954807, 15.119495], [0.311595, 0.169839, 16.72399], [6.016352, 8.954802, 18.571095]]}}, "run_times": ["r²SCAN+rVV10 relaxation of a free sheet in VASP, on 9×9 k-points, 2 runs (3 to 4 atoms): 276 to 364 s each on 16 vCPUs (AMD EPYC, Intel Xeon).", "r²SCAN and HSE06 bands of a free sheet in VASP, on 18×18 k-points, 2 runs (3 to 4 atoms): 312 to 616 s each on 16 vCPUs (AMD EPYC, Intel Xeon).", "r²SCAN bands of a free sheet with spin–orbit coupling in VASP, on 36×36 k-points, 2 runs (3 to 4 atoms): 416 to 1,015 s each on 16 vCPUs (AMD EPYC, Intel Xeon).", "r²SCAN+rVV10 search for the stack's spacing in VASP, on 2×2 k-points (87 atoms): 4,339 s on 60 vCPUs (AMD EPYC).", "r²SCAN+rVV10 relaxation of the stack in VASP, on 2×2 k-points (87 atoms): 2,270 s on 60 vCPUs (AMD EPYC).", "r²SCAN+rVV10 energy and dipole of the stack in VASP, on 2×2 k-points (87 atoms): 1,597 s on 60 vCPUs (AMD EPYC).", "r²SCAN+rVV10 energy and dipole of the stack's lower sheet in VASP, on 2×2 k-points (48 atoms): 2,003 s on 60 vCPUs (AMD EPYC).", "r²SCAN+rVV10 energy and dipole of the stack's upper sheet in VASP, on 2×2 k-points (39 atoms): 581 s on 60 vCPUs (AMD EPYC)."]}